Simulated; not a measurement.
{"formula": "Ca(SH)2", "space_group": "P-3m1", "property": "Bader charges", "method": {"name": "r²SCAN+rVV10, with Bader's analysis of the density", "program": "our DFT code", "known_error": "In our tests on over 100 crystals, our DFT code's and VASP's mean charges of an element differed by 0.01 e in the median, and by about 0.3 e at most, in perchlorates, where our DFT code's match a calculation with all the electrons."}, "notes": ["A Bader charge is not an oxidation state: in a salt it's usually smaller, and in an alloy it also counts how the atoms share the space.", "Our own script averages the atoms' charges, and gives any maximum of the density on a bond between two like atoms of a non-metal or metalloid to those atoms.", "The remaining notes are on the crystal's structure and ground state.", "The gap in r²SCAN+rVV10 is typically 20 to 30% too narrow, by our tests."], "values": {"mean_charges_e": {"Ca": 1.55, "H": 0.0, "S": -0.78}, "mean_basin_volumes_Å3": {"Ca": 13.9, "H": 6.6, "S": 33.7}}, "structure": {"cell": {"a": 4.339, "c": 5.82}, "sites": [["Ca", "1a", 0, 0, 0], ["H", "2d", "1/3", "2/3", 0.4609], ["S", "2d", "1/3", "2/3", 0.2301]], "relaxed_in": "r²SCAN+rVV10", "starting_structure": "a calculated one, made by putting other elements into a structure from the Materials Project or the Crystallography Open Database and relaxing it with the learned potential PET-OMat"}, "ground_state": {"method": "r²SCAN+rVV10", "program": "our DFT code", "energy_above_hull_meV_per_atom": 51, "magnetic_order": "none"}, "run_times": {"this_property": ["Our DFT code, r²SCAN+rVV10 single point with Bader charges (5 atoms, 525 k-points): 8 s on 4 vCPUs (Intel Xeon)."]}}